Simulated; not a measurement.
{"title": "HF breaking the last Si–N back bond of (*N)SiF₃, with NH₃ as the proton's relay, on amorphous Si₃N₄ with 4.3 NH₂ and 4.3 NH per nm² (after 2 HF), at site 1", "sort": "cleavage of the last back bond", "process": "chemical etching, by neutral molecules or atoms in a vacuum, with no ions, light or solvent", "equation": "(*N)SiF₃ + HF(g) + NH₃(g) → *NH + NH₃(g) + SiF₄(g)", "notation": "A star marks an atom that is bound to the rest of the solid, a dot a dangling bond, and (g) one molecule or atom in the gas.", "surface": "amorphous Si₃N₄ with 4.3 NH₂ and 4.3 NH per nm². On the reacting Si atom, F took the place of NH₂. The surface had already been through (*N)₃SiF + HF(g) → (*N)₂SiF₂ + *NH. Then came (*N)₂SiF₂ + HF(g) → (*N)SiF₃ + *NH. Each earlier step gave the lowest such product that a search found, whatever its barrier. The values are those of this slab's site 1 alone, and a glass's other sites can differ widely, even with the same formula.", "molecules": ["HF, hydrogen fluoride", "NH₃, ammonia"], "series": [{"series": "A molecule breaks one of a surface atom's bonds (the etchant: HF; the surface: amorphous Si₃N₄ with 4.3 NH₂ and 4.3 NH per nm²; the site: 1; the bond: to *N (a back bond); the atom's end groups: F₃; the atom's bonds to the solid: 1; the earlier steps: 2 × HF)", "what_changes": "the proton's relay", "here": "NH₃"}, {"series": "A molecule breaks one of a surface atom's bonds (the etchant: HF; the proton's relay: NH₃; the atom's end groups: F₃; the atom's bonds to the solid: 1; the earlier steps: 2 × HF; the kind of bond: one to the solid)", "what_changes": "the surface and its site", "here": "amorphous Si₃N₄ with 4.3 NH₂ and 4.3 NH per nm²; site 1; (*N)SiF₃; bond to *N (a back bond)"}, {"series": "A molecule breaks one of a surface atom's bonds (the etchant: HF; the proton's relay: NH₃; the surface: amorphous Si₃N₄ with 4.3 NH₂ and 4.3 NH per nm²; the site: 1; the atom's end groups at first: F; the kind of bond: one to the solid; the earlier steps' gas: HF)", "what_changes": "the number of earlier steps on that atom", "here": "2, (*N)SiF₃, bond to *N (a back bond)"}], "method": {"slab": "The slab was cut from a glass that learned NEP potentials quenched from the melt, and that r²SCAN+rVV10 relaxed to zero stress. Its lower part is held, and the cut bonds there are capped with H. The learned PET-MAD-S 1.6 annealed both the glass and the slab's top, and r²SCAN+rVV10 then chose among several forms. For this record DFT relaxed all but the 39 held atoms of the slab's 107 (Si₃₁N₄₅H₂₈F₃), in a periodic cell of 10.73 by 10.87 Å at 87° (1.16 nm²) that is 25 Å high. The cell's sides and the held atoms' places were set beforehand, with our DFT code, another plane-wave PAW code.", "dft": "Plane-wave PAW DFT in VASP 6.6.1, with a cutoff of 500 eV, the Γ point alone, Gaussian smearing of 0.01 eV and a dipole correction. Each gas is one molecule in a box, at the same cutoff. The PAW datasets are VASP's F_GW_new, H_GW, N_GW_new and Si, whose projectors are applied in real space on slabs. Structures were converged on r²SCAN+rVV10's own forces, to 0.03 eV/Å unless a doubt says otherwise, by our optimiser, in which a learned potential only chooses the next point. Each energy is then a single point from a fresh start, with its total moment held at a whole number. Where a closed shell on a slab had orbitals that polarise easily, or a narrow gap, a start with opposed moments was tried too, and a triplet if that won, if the gap was narrow or, in r²SCAN+rVV10, if one atom had filled and empty levels close together. A molecule with a small gap was tried at other total moments. Other methods began from r²SCAN+rVV10's moments, and on a slab kept an open shell's total. The lowest state is given, and that search can miss a lower one. The values in HSE06-D3(BJ), rev-vdW-DF2 and RPBE are such single points on r²SCAN+rVV10's structures, and not those methods' own minima or saddles. RPBE has no dispersion term, so can put a state that dispersion binds, as it does a large adsorbed molecule, far too high. Short launches in RPBE start each run, seed its spins, and print the charges of r²SCAN+rVV10's orbitals, which they then hold still. Their energies and forces, of which VASP can warn, aren't used. HSE06's exact exchange is on VASP's coarser grid (PRECFOCK = Fast), which by an estimate puts about 1% of such cases off by 0.02 to 0.05 eV, or over 10% of a small value.", "search": "Paths were searched with the potential PET-MAD (PET-MAD-S 1.6, learned from r²SCAN without spin), with D3(BJ) added. From 1 choice of reacting atoms it relaxed 154 poses with the bonds half made, tried to climb from 4 of them to saddles, and drove the bonds from 16 other starts, and found 9 paths, repeats included. 6 of the lowest paths were then tried in DFT. The record gives one that runs downhill from the gas if there is one, and otherwise the lowest, preferring those without side reactions. Each saddle has a negative curvature in DFT, and was followed down on both sides. A lower path, or another reaction altogether, may exist. Any barrier between the gas and the path's start wasn't searched for in DFT. Beside those counts, a second search from 23 new starts, with another learned potential, offered DFT two further paths. The lowest product was also sought by a second search, from new starts. Adsorbed forms were then sought again, by 350 relaxations on PET-MAD, this time also keeping those in which a proton passes to a base. Some began on the nearby NH₂ groups, which was only tried for hydrogen halides. DFT relaxed 1 of the new forms.", "zero_point_terms": "They are harmonic, from the vibrations of 13 atoms at and around the reacting bonds, with all the others held. DFT's are from central differences of 0.03 Å, which soften the turning of an X–H, so that a free H₂'s or HF's reads up to about 200i cm⁻¹. "}, "known_errors": ["Where 17 saddles from the same search were set against experiments, mostly for small molecules on silicon and metals, r²SCAN+rVV10's energy from the gas was off by 0.38 eV on average (70% of their mean size), and too low in 16. Against seven measured activation energies of eliminations from silanes, halodisilanes and germanes in the gas, r²SCAN+rVV10 with zero-point terms was off by 0.18 eV on average (8%), and missed our mark on the changes between like reactions (0.28 eV off, or about 100% of their mean size). On those molecules ωB97M-V (7%) and CCSD(T) (5%) met our marks. The highest step of one atom's removal didn't predict the measured activation energies of eight whole etches of Si and SiO₂, and missed our mark. Three of those, all by halogens or their atoms, had a stage for which no path to a stable product was found, and the other five were off by 0.8 eV on average (about 80%). These checks, and any counts of repeated searches, are from calculations in our DFT code, another code. The quickest 26 of 28 steps that were searched afresh in both codes had the same sort of outcome, though in one a search found only a part of the path. Their r²SCAN+rVV10 barriers and other energies differed by a mean 0.018 eV (under 2%), and by at most 0.05 eV but for two reaction energies (0.13 and 0.28 eV), whose searches probably found different products. The other 2 weren't compared.", "In a random 44 steps with a whole barrier, a harder search from another seed moved that by a mean 0.04 eV (3%), and lowered no highest saddle by over 0.05 eV, but in two it found only a barrier 0.3 or 0.5 eV (5 or 48%) higher. Of eight with a partial or stray path, it lowered one by 1.05 eV (75% of those barriers' mean). Of 11 with no barrier, it gave a saddle in one. ", "Energies are electronic ones, extrapolated to no smearing, with no zero-point, thermal or entropy terms and no spin–orbit coupling. They hold for this slab and coverage, and the slab's size wasn't varied for this case.", "A lower adsorbed form may still lie nearby. ", "A surface that earlier steps prepared may not be in its lowest form. "], "doubts": ["This is one patch of 1.2 nm² of one glass, whose sites differ from each other and from other patches'. Its top has tetrahedra that share an edge, which may be unusually reactive."], "reacting_bonds": {"mechanism_searched": "The reacting Si atom gains F, and the N atom from which it parts gains H. The proton goes by way of NH₃, which takes it and gives up one of its own.", "site_and_mechanism": "by a relay", "bonds_to_form": ["Si71–F108", "N110–H109", "N70–H111"], "bonds_to_break": ["F108–H109", "N110–H111", "Si71–N70"]}, "outcome": "Three saddles were found on the path. The step's largest rise is from intermediate 2 to the products apart.", "values": [{"quantity": "barrier", "definition": "The energy of saddle 2 less that of intermediate 2. It's the path's largest rise from a minimum to a later saddle. Each method takes its own largest such value, among the sound states that it calculated, so in HSE06-D3(BJ) and RPBE it's from the adsorbed complex to saddle 2; and in rev-vdW-DF2 it's from intermediate 2 to saddle 3.", "eV": {"r²SCAN+rVV10": 0.63, "HSE06-D3(BJ)": 0.72, "rev-vdW-DF2": 0.69, "RPBE": 0.82}, "agreement": "The slab's 3 methods with dispersion span 0.09 eV, or 14% of r²SCAN+rVV10's value.", "zero_point_term_to_add_eV": {"r²SCAN+rVV10": -0.12}}, {"quantity": "saddle's energy from the gas", "definition": "The energy of saddle 2 less that of the reactants apart. It's negative where the saddle lies below the gas's level. Each method takes its own largest such value, among the sound states that it calculated, so in rev-vdW-DF2 it's from the reactants apart to saddle 3.", "eV": {"r²SCAN+rVV10": -0.79, "HSE06-D3(BJ)": -0.55, "rev-vdW-DF2": -0.63, "RPBE": 0.38}, "agreement": "The slab's 3 methods with dispersion agree on the sign, and span 0.24 eV, or 30% of r²SCAN+rVV10's value. RPBE, without dispersion, has the opposite sign to r²SCAN+rVV10.", "zero_point_term_to_add_eV": {"r²SCAN+rVV10": 0.12}}, {"quantity": "reverse barrier", "definition": "The energy of saddle 1 less that of intermediate 2. It's the largest such rise on the way back from the path's end. Each method takes its own largest such value, among the sound states that it calculated, so in RPBE it's from the path's end to saddle 2.", "eV": {"r²SCAN+rVV10": 0.41, "HSE06-D3(BJ)": 0.46, "rev-vdW-DF2": 0.41, "RPBE": 0.67}, "agreement": "The slab's 3 methods with dispersion span 0.05 eV, or 12% of r²SCAN+rVV10's value.", "zero_point_term_to_add_eV": {"r²SCAN+rVV10": -0.09}}, {"quantity": "largest rise", "definition": "Each method's own largest rise from one state to a later one, between the reactants and the products, among the states that it calculated. In r²SCAN+rVV10 it's from intermediate 2 to the products apart.", "eV": {"r²SCAN+rVV10": 1.29, "HSE06-D3(BJ)": 1.3, "rev-vdW-DF2": 1.22, "RPBE": 0.82}, "agreement": "The slab's 3 methods with dispersion span 0.08 eV, or 6% of r²SCAN+rVV10's value.", "zero_point_term_to_add_eV": {"r²SCAN+rVV10": -0.16}}, {"quantity": "adsorption energy", "definition": "The energy of the adsorbed complex less that of the reactants apart. It's negative where the gas binds, before it reacts. Only places near the reacting sites were searched.", "eV": {"r²SCAN+rVV10": -1.42, "HSE06-D3(BJ)": -1.27, "rev-vdW-DF2": -1.3, "RPBE": -0.44}, "agreement": "The slab's 3 methods with dispersion agree on the sign, and span 0.15 eV, or 11% of r²SCAN+rVV10's value. RPBE, without dispersion, has the same sign as r²SCAN+rVV10.", "zero_point_term_to_add_eV": {"r²SCAN+rVV10": 0.14}}, {"quantity": "reaction energy", "definition": "The energy of the products apart less that of the reactants apart. It's negative where the step releases energy. The surface after was relaxed from this path's end, and may not be in its lowest form.", "eV": {"r²SCAN+rVV10": -0.14, "HSE06-D3(BJ)": 0.03, "rev-vdW-DF2": -0.11, "RPBE": -0.52}, "agreement": "The slab's 3 methods with dispersion lie on both sides of zero, and span 0.17 eV, or 121% of r²SCAN+rVV10's value. RPBE, without dispersion, has the same sign as r²SCAN+rVV10.", "zero_point_term_to_add_eV": {"r²SCAN+rVV10": 0.08}}, {"quantity": "reaction energy before anything leaves", "definition": "The energy of the path's end less that of the reactants apart.", "eV": {"r²SCAN+rVV10": -0.93, "HSE06-D3(BJ)": -0.7, "rev-vdW-DF2": -0.74, "RPBE": -0.29}, "agreement": "The slab's 3 methods with dispersion agree on the sign, and span 0.23 eV, or 25% of r²SCAN+rVV10's value. RPBE, without dispersion, has the same sign as r²SCAN+rVV10.", "zero_point_term_to_add_eV": {"r²SCAN+rVV10": 0.17}}, {"quantity": "desorption energy of what leaves", "definition": "The energy of the products apart less that of the path's end. It includes the surface's relaxation afterwards, and no barrier to it was searched for.", "eV": {"r²SCAN+rVV10": 0.79, "HSE06-D3(BJ)": 0.74, "rev-vdW-DF2": 0.64, "RPBE": -0.23}, "agreement": "The slab's 3 methods with dispersion agree on the sign, and span 0.15 eV, or 19% of r²SCAN+rVV10's value. RPBE, without dispersion, has the opposite sign to r²SCAN+rVV10.", "zero_point_term_to_add_eV": {"r²SCAN+rVV10": -0.09}}], "rate_constants": {"about": "log₁₀ of rates in s⁻¹ over one saddle at one site, by harmonic transition-state theory. Each takes its method's energies, and r²SCAN+rVV10's quantum vibrations of the atoms that the zero-point terms cover, with those under 50 cm⁻¹ raised to that. The spread is that of the methods with dispersion. It isn't the whole error, since tunnelling, other paths, anharmonic motion and the other atoms' entropy are left out. None is given where a barrier is too low for the theory, or from a molecule that the method binds by under 3kT. They haven't been checked against measurements, and aren't rates of growth or etching.", "tables": [{"of": "From intermediate 2 over saddle 2. The products lie above this saddle, so the whole step can be far slower. In RPBE another of the path's rises is larger, so there the step can be slower than this.", "rates": [{"celsius": 25, "log10_per_second": {"r²SCAN+rVV10": 3.8, "HSE06-D3(BJ)": 2.5, "rev-vdW-DF2": 3.1, "RPBE": 1.9}, "spread_in_decades": 1.3}, {"celsius": 250, "log10_per_second": {"r²SCAN+rVV10": 7.7, "HSE06-D3(BJ)": 7.0, "rev-vdW-DF2": 7.3, "RPBE": null}, "spread_in_decades": 0.7}, {"celsius": 600, "log10_per_second": {"r²SCAN+rVV10": 9.8, "HSE06-D3(BJ)": 9.4, "rev-vdW-DF2": 9.6, "RPBE": null}, "spread_in_decades": 0.4}]}, {"of": "Backwards from intermediate 2 over saddle 1. The molecule can desorb instead, so this doesn't rank gases by how readily they react.", "rates": [{"celsius": 25, "log10_per_second": {"r²SCAN+rVV10": 7.3, "HSE06-D3(BJ)": 6.4, "rev-vdW-DF2": 7.4, "RPBE": null}, "spread_in_decades": 1.0}, {"celsius": 250, "log10_per_second": {"r²SCAN+rVV10": 9.8, "HSE06-D3(BJ)": 9.3, "rev-vdW-DF2": 9.8, "RPBE": null}, "spread_in_decades": 0.5}, {"celsius": 600, "log10_per_second": {"r²SCAN+rVV10": 11.1, "HSE06-D3(BJ)": 10.8, "rev-vdW-DF2": 11.1, "RPBE": null}, "spread_in_decades": 0.3}]}]}, "notes": ["Where two minima follow each other on the path, the saddle between them wasn't located. They can differ in conformation or in bonding.", "A separate search over sites and conformers found no product of this equation alone that lies more than 0.05 eV below this path's."], "states": {"about": "All of these are r²SCAN+rVV10's, unless a key names another method. An atom's number is its place in the cell, and a bonded neighbour is any atom within about 1.3 times the sum of the covalent radii, which at a saddle can be a mere contact. Energies count from the surface before the step, with any arriving gas far away. An imaginary wavenumber is from DFT's curvature along a direction that the optimiser's model gave, so its size is roughly a lower limit. Stiff vibrations are the harmonic ones above 1300 cm⁻¹, of the atoms around the reacting bonds alone. A slab's gap and edges are those of the whole thin slab at its k-points, surface states and underside included, so they aren't the material's own. Where a molecule has no bound empty level, its LUMO is a state of its box. The dipole is the whole cell's, and is positive where its positive end is on top. Bader's charges are from VASP's smooth valence density, in basins that critic2 found, and in tests lay up to 0.23 e from those of our DFT code (about 6% of Si's, and 10% of H's). ", "in_order": [{"state": "the surface before the step", "is": "a minimum", "lengths_Å": {"Si71–N70": 1.67}, "bonded_neighbours_Å": {"N70": "Si71 1.67, Si69 1.72, Si60 1.78", "Si71": "F103 1.58, F104 1.58, F106 1.58, N70 1.67"}, "bader_charges_e": {"N70": -2.32, "Si71": 3.25}, "gap_eV": {"r²SCAN+rVV10": 3.96, "HSE06-D3(BJ)": 4.66}, "band_edges_from_the_vacuum_eV": {"r²SCAN+rVV10": {"highest_filled": -5.13, "lowest_empty": -1.17}, "HSE06-D3(BJ)": {"highest_filled": -5.77, "lowest_empty": -1.1}}, "dipole_e_Å": 0.1}, {"state": "the first arriving gas", "is": "a molecule of HF", "lengths_Å": {"F108–H109": 0.92}, "stiff_vibrations_per_cm": [4055], "bonded_neighbours_Å": {"F108": "H109 0.92", "H109": "F108 0.92"}, "bader_charges_e": {"F108": -0.77, "H109": 0.77}, "homo_lumo_gap_eV": {"r²SCAN+rVV10": 9.72, "HSE06-D3(BJ)": 10.73}}, {"state": "the second arriving gas", "is": "a molecule of NH₃", "lengths_Å": {"N110–H111": 1.01}, "stiff_vibrations_per_cm": [1663, 1665, 3449, 3570, 3574], "bonded_neighbours_Å": {"N110": "H112 1.01, H111 1.01, H113 1.01", "H111": "N110 1.01"}, "bader_charges_e": {"N110": -1.23, "H111": 0.41}, "homo_lumo_gap_eV": {"r²SCAN+rVV10": 6.21, "HSE06-D3(BJ)": 6.75}}, {"state": "the adsorbed complex", "is": "a minimum off the path, the lowest that was found with the gas whole, which may lie at another site", "energy_eV": -1.42, "lengths_Å": {"N110–H109": 1.31, "F108–H109": 1.12, "N110–H111": 1.03, "F108–H88": 1.83, "H111–N97": 2.02}, "stiff_vibrations_per_cm": [1334, 1429, 1459, 1651, 1677, 3192, 3446, 3538], "bonded_neighbours_Å": {"H88": "N67 1.03", "N97": "H98 1.01, H99 1.01, Si63 1.75", "F108": "H109 1.12", "H109": "F108 1.12, N110 1.31", "N110": "H113 1.02, H112 1.02, H111 1.03, H109 1.31", "H111": "N110 1.03"}, "bader_charges_e": {"H88": 0.51, "N97": -1.64, "F108": -0.8, "H109": 0.66, "N110": -1.33, "H111": 0.51, "sum over the atoms from the gas": -0.04}, "gap_eV": {"r²SCAN+rVV10": 4.05, "HSE06-D3(BJ)": 4.78}, "dipole_e_Å": 0.01}, {"state": "the path's start", "is": "a minimum", "energy_eV": -1.11, "lengths_Å": {"Si71–F108": 2.92, "N110–H109": 1.41, "N70–H111": 4.81, "F108–H109": 1.04, "N110–H111": 1.01, "Si71–N70": 1.67}}, {"state": "saddle 1", "is": "a saddle", "energy_eV": -1.02, "lengths_Å": {"Si71–F108": 2.24, "N110–H109": 1.18, "N70–H111": 4.53, "F108–H109": 1.23, "N110–H111": 1.01, "Si71–N70": 1.69}, "angles_deg": {"H109–F108–Si71": 116, "N70–Si71–F108": 83, "F108–H109–N110": 172, "H111–N110–H109": 109, "N110–H111–N70": 76, "Si71–N70–H111": 58}, "stiff_vibrations_per_cm": [1454, 1509, 1570, 1700, 1703, 2856, 3492, 3573], "bonded_neighbours_Å": {"N70": "Si71 1.69, Si69 1.72, Si60 1.77", "Si71": "F106 1.59, F103 1.60, F104 1.61, F108 2.24, N70 1.69", "F108": "H109 1.23, Si71 2.24", "H109": "N110 1.18, F108 1.23", "N110": "H112 1.01, H111 1.01, H113 1.05, H109 1.18", "H111": "N110 1.01"}, "bader_charges_e": {"N70": -2.31, "Si71": 3.25, "F108": -0.81, "H109": 0.63, "N110": -1.29, "H111": 0.47}, "gap_eV": {"r²SCAN+rVV10": 3.71, "HSE06-D3(BJ)": 4.24}, "dipole_e_Å": 0.51}, {"state": "intermediate 1", "is": "a minimum", "energy_eV": -1.14, "lengths_Å": {"Si71–F108": 1.82, "N110–H109": 1.06, "N70–H111": 4.8, "F108–H109": 1.53, "N110–H111": 1.02, "Si71–N70": 1.73}}, {"state": "intermediate 2", "is": "a minimum", "energy_eV": -1.43, "lengths_Å": {"Si71–F108": 1.73, "N110–H109": 1.03, "N70–H111": 3.31, "F108–H109": 2.72, "N110–H111": 1.06, "Si71–N70": 1.74}, "bonded_neighbours_Å": {"N70": "Si69 1.70, Si71 1.74, Si60 1.75", "Si71": "F106 1.63, F104 1.64, F103 1.68, F108 1.73, N70 1.74", "F108": "Si71 1.73", "H109": "N110 1.03", "N110": "H112 1.03, H109 1.03, H113 1.04, H111 1.06", "H111": "N110 1.06"}, "bader_charges_e": {"N70": -2.3, "Si71": 3.27, "F108": -0.86, "H109": 0.56, "N110": -1.37, "H111": 0.54}, "gap_eV": {"r²SCAN+rVV10": 4.01, "HSE06-D3(BJ)": 4.74}, "dipole_e_Å": -0.08}, {"state": "saddle 2", "is": "a saddle", "energy_eV": -0.79, "lengths_Å": {"Si71–F108": 1.68, "N110–H109": 1.02, "N70–H111": 1.33, "F108–H109": 2.54, "N110–H111": 1.3, "Si71–N70": 1.86}, "angles_deg": {"H109–F108–Si71": 89, "N70–Si71–F108": 85, "F108–H109–N110": 103, "H111–N110–H109": 105, "N110–H111–N70": 173, "Si71–N70–H111": 93}, "imaginary_wavenumber_per_cm": 858, "stiff_vibrations_per_cm": [1539, 1564, 1654, 1689, 3279, 3489, 3552], "bonded_neighbours_Å": {"N70": "H111 1.33, Si69 1.75, Si60 1.81, Si71 1.86", "Si71": "F103 1.62, F106 1.62, F104 1.65, F108 1.68, N70 1.86", "F108": "Si71 1.68", "H109": "N110 1.02", "N110": "H112 1.02, H109 1.02, H113 1.03, H111 1.30", "H111": "N110 1.30, N70 1.33"}, "bader_charges_e": {"N70": -2.16, "Si71": 3.27, "F108": -0.86, "H109": 0.49, "N110": -1.28, "H111": 0.51}, "gap_eV": {"r²SCAN+rVV10": 3.8, "HSE06-D3(BJ)": 4.46}, "dipole_e_Å": 0.14}, {"state": "intermediate 3", "is": "a minimum", "energy_eV": -0.97, "lengths_Å": {"Si71–F108": 1.64, "N110–H109": 1.01, "N70–H111": 1.07, "F108–H109": 3.01, "N110–H111": 1.81, "Si71–N70": 1.97}}, {"state": "intermediate 4", "is": "a minimum", "energy_eV": -0.97, "lengths_Å": {"Si71–F108": 1.64, "N110–H109": 1.02, "N70–H111": 1.06, "F108–H109": 2.44, "N110–H111": 1.86, "Si71–N70": 1.99}}, {"state": "saddle 3", "is": "a saddle", "energy_eV": -0.82, "lengths_Å": {"Si71–F108": 1.58, "N110–H109": 1.02, "N70–H111": 1.03, "F108–H109": 2.64, "N110–H111": 2.13, "Si71–N70": 2.43}, "angles_deg": {"H109–F108–Si71": 110, "N70–Si71–F108": 79, "F108–H109–N110": 105, "H111–N110–H109": 110, "N110–H111–N70": 154, "Si71–N70–H111": 83}, "stiff_vibrations_per_cm": [1650, 1666, 3215, 3402, 3529, 3563], "bonded_neighbours_Å": {"N70": "H111 1.03, Si69 1.74, Si60 1.80", "Si71": "F104 1.58, F103 1.58, F108 1.58, F106 1.60", "F108": "Si71 1.58", "H109": "N110 1.02", "N110": "H112 1.01, H109 1.02, H113 1.02", "H111": "N70 1.03"}, "bader_charges_e": {"N70": -2.0, "Si71": 3.28, "F108": -0.85, "H109": 0.42, "N110": -1.28, "H111": 0.48}, "gap_eV": {"r²SCAN+rVV10": 3.87, "HSE06-D3(BJ)": 4.54}, "dipole_e_Å": 0.15}, {"state": "the path's end", "is": "a minimum", "energy_eV": -0.93, "lengths_Å": {"Si71–F108": 1.56, "N110–H109": 1.02, "N70–H111": 1.02, "F108–H109": 2.95, "N110–H111": 2.3, "Si71–N70": 3.26}, "stiff_vibrations_per_cm": [1660, 1667, 3390, 3398, 3508, 3554], "bonded_neighbours_Å": {"N70": "H111 1.02, Si69 1.71, Si60 1.76", "Si71": "F104 1.56, F108 1.56, F103 1.56, F106 1.57", "F108": "Si71 1.56", "H109": "N110 1.02", "N110": "H112 1.01, H109 1.02, H113 1.02", "H111": "N70 1.02"}, "bader_charges_e": {"N70": -2.01, "Si71": 3.3, "F108": -0.84, "H109": 0.43, "N110": -1.28, "H111": 0.48}, "gap_eV": {"r²SCAN+rVV10": 3.64, "HSE06-D3(BJ)": 4.23}, "dipole_e_Å": 0.42}, {"state": "the surface after the step", "is": "a minimum", "lengths_Å": {"N70–H111": 1.01}, "stiff_vibrations_per_cm": [3553], "bonded_neighbours_Å": {"N70": "H111 1.01, Si69 1.71, Si60 1.75", "H111": "N70 1.01"}, "bader_charges_e": {"N70": -1.99, "H111": 0.45}, "gap_eV": {"r²SCAN+rVV10": 3.69, "HSE06-D3(BJ)": 4.25}, "band_edges_from_the_vacuum_eV": {"r²SCAN+rVV10": {"highest_filled": -4.45, "lowest_empty": -0.77}, "HSE06-D3(BJ)": {"highest_filled": -5.11, "lowest_empty": -0.85}}, "dipole_e_Å": 0.54}, {"state": "the first leaving gas", "is": "a molecule of NH₃", "lengths_Å": {"N110–H109": 1.01}, "stiff_vibrations_per_cm": [1663, 1666, 3449, 3569, 3574], "bonded_neighbours_Å": {"H109": "N110 1.01", "N110": "H109 1.01, H112 1.01, H113 1.01"}, "bader_charges_e": {"H109": 0.41, "N110": -1.23}, "homo_lumo_gap_eV": {"r²SCAN+rVV10": 6.21, "HSE06-D3(BJ)": 6.75}}, {"state": "the second leaving gas", "is": "a molecule of SiF₄", "lengths_Å": {"Si71–F108": 1.56}, "bonded_neighbours_Å": {"Si71": "F106 1.56, F104 1.56, F103 1.56, F108 1.56", "F108": "Si71 1.56"}, "bader_charges_e": {"Si71": 3.3, "F108": -0.82}, "homo_lumo_gap_eV": {"r²SCAN+rVV10": 10.5, "HSE06-D3(BJ)": 11.51}}]}, "structures": {"about": "Positions in Å of the reacting groups and the atoms that hold them, with the vacuum along +z. The minima and saddles are r²SCAN+rVV10's. The slab is periodic in its plane, so two bonded atoms may be printed a cell apart.", "the path's start": "Si60 4.50 10.65 12.25; Si69 2.19 9.33 12.89; N70 3.27 10.52 13.52; Si71 3.05 11.32 14.97; F103 3.27 10.39 16.24; F104 1.56 11.83 15.12; F106 3.94 12.60 15.20; F108 5.93 10.81 14.99; H109 6.21 10.12 15.72; N110 6.64 9.06 16.54; H111 5.89 8.68 17.11; H112 7.44 9.25 17.13; H113 6.90 8.37 15.82", "saddle 1": "Si60 4.51 10.64 12.25; Si69 2.19 9.35 12.91; N70 3.30 10.52 13.53; Si71 3.32 11.21 15.07; F103 3.64 10.22 16.30; F104 1.77 11.50 15.38; F106 3.90 12.66 15.31; F108 5.54 10.92 14.86; H109 6.04 10.09 15.61; N110 6.53 9.18 16.20; H111 5.85 8.82 16.86; H112 7.38 9.45 16.69; H113 6.75 8.46 15.46", "saddle 2": "Si60 4.51 10.64 12.25; Si69 2.19 9.34 12.91; N70 3.36 10.42 13.63; Si71 3.07 11.64 15.00; F103 2.82 10.73 16.30; F104 1.48 11.77 14.57; F106 3.07 13.20 15.45; F108 4.74 11.65 15.15; H109 4.62 9.32 16.15; N110 4.45 8.74 15.33; H111 3.97 9.55 14.44; H112 3.77 8.03 15.58; H113 5.32 8.29 15.02", "saddle 3": "Si60 4.49 10.64 12.24; Si69 2.20 9.30 12.94; N70 3.33 10.45 13.61; Si71 2.68 11.87 15.47; F103 2.76 10.48 16.22; F104 1.37 12.06 14.62; F106 2.32 12.85 16.68; F108 4.09 12.49 15.10; H109 6.02 10.81 15.74; N110 5.62 9.88 15.62; H111 3.92 10.01 14.34; H112 5.21 9.62 16.51; H113 6.38 9.23 15.42", "the path's end": "Si60 4.48 10.64 12.24; Si69 2.21 9.33 12.92; N70 3.28 10.52 13.52; Si71 2.45 12.43 16.04; F103 2.70 10.98 16.57; F104 1.27 12.44 15.02; F106 2.04 13.32 17.26; F108 3.79 13.01 15.47; H109 6.19 11.32 15.32; N110 5.75 10.42 15.54; H111 3.74 10.32 14.42; H112 5.57 10.42 16.54; H113 6.43 9.69 15.36"}, "run_times": ["r²SCAN+rVV10 relaxation in VASP, with the learned potential PET-MAD choosing the steps (103 atoms): 862 s on 16 vCPUs (AMD EPYC).", "r²SCAN+rVV10 single point in VASP, after a rough start in RPBE, 31 runs (103 to 113 atoms): 148 to 450 s each on 32 vCPUs (AMD EPYC, Intel Xeon).", "search for the lowest product with the learned potential PET-MAD and D3(BJ), 4 runs (105 to 113 atoms): 291 to 853 s each on 16 vCPUs (AMD EPYC, Intel Xeon).", "r²SCAN+rVV10 relaxation in VASP, with the learned potential PET-MAD choosing the steps, 21 runs (103 to 113 atoms): 179 to 598 s each on 32 vCPUs (AMD EPYC, Intel Xeon).", "r²SCAN+rVV10 relaxation of a molecule in VASP, with the learned potential PET-MAD choosing the steps, 6 runs (2 to 5 atoms): 81 to 136 s each on 8 vCPUs (AMD EPYC, Intel Xeon).", "r²SCAN+rVV10 single point of a molecule in VASP, after a rough start in RPBE, 6 runs (2 to 5 atoms): 82 to 111 s each on 8 vCPUs (AMD EPYC).", "relaxations with the learned potential PET-MAD and D3(BJ) (107 atoms): 586 s on 8 vCPUs (AMD EPYC).", "search for the step's paths with the learned potential PET-MAD and D3(BJ) (113 atoms): 5,434 s on 16 vCPUs (AMD EPYC).", "starts for a second search with the learned potential PET-MAD and D3(BJ) (113 atoms): 572 s on 8 vCPUs (AMD EPYC).", "searches for saddles and their ends with a learned potential, and not DFT (113 atoms): 181 s on one shared H100.", "single points on a second search's paths with the learned potential PET-MAD and D3(BJ) (113 atoms): 724 s on 4 vCPUs (AMD EPYC).", "r²SCAN+rVV10 search for saddles and their ends in VASP, with the learned potential PET-MAD choosing the steps (113 atoms): 6,813 s on 32 vCPUs (AMD EPYC).", "first guesses at the step's saddles with the learned potential PET-MAD and D3(BJ) (109 atoms): 605 s on 16 vCPUs (AMD EPYC).", "relaxations with a learned potential, and not DFT (104 atoms): 17 s on one shared H100.", "checks of the proposed structures with the learned potential PET-MAD and D3(BJ) (109 atoms): 64 s on 8 vCPUs (Intel Xeon).", "rev-vdW-DF2 single point of a molecule in VASP, after a rough start in RPBE, 4 runs (2 to 5 atoms): 32 to 39 s each on 8 vCPUs (AMD EPYC).", "RPBE single point of a molecule in VASP, after a rough start in RPBE, 4 runs (2 to 5 atoms): 15 to 21 s each on 8 vCPUs (AMD EPYC).", "HSE06-D3(BJ) single point of a molecule in VASP, after a rough start in RPBE, 4 runs (2 to 5 atoms): 27 to 30 s each on 8 vCPUs (AMD EPYC).", "rev-vdW-DF2 single point in VASP, after a rough start in RPBE, 8 runs (104 to 113 atoms): 99 to 182 s each on 16 vCPUs (AMD EPYC, Intel Xeon).", "RPBE single point in VASP, after a rough start in RPBE, 8 runs (104 to 113 atoms): 64 to 169 s each on 16 vCPUs (AMD EPYC, Intel Xeon).", "HSE06-D3(BJ) single point in VASP, after a rough start in RPBE, 8 runs (104 to 113 atoms): 174 to 365 s each on 32 vCPUs (AMD EPYC, Intel Xeon).", "r²SCAN+rVV10 force constants by finite differences in VASP, 8 runs (104 to 113 atoms): 1,070 to 6,028 s each on 32 vCPUs (AMD EPYC, Intel Xeon).", "r²SCAN+rVV10 force constants by finite differences in VASP, 4 runs (2 to 5 atoms): 263 to 644 s each on 8 vCPUs (AMD EPYC, Intel Xeon).", "search for adsorbed complexes with the learned potential PET-MAD and D3(BJ), 3 runs (113 atoms): 945 to 1,164 s each on 16 vCPUs (AMD EPYC)."]}